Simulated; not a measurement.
{"formula": "BaHoCuTe3", "space_group": "Cmcm", "property": "Bader charges", "method": {"name": "r²SCAN+rVV10, with Bader's analysis of the density", "program": "our DFT code", "known_error": "In our tests on ten compounds of lanthanides with 4f in the core, our DFT code's charge on the lanthanide was 0.03 to 0.08 e higher than VASP's, and no other element's differed by more."}, "notes": ["Sites are numbered by element in the order of the structure's list, and are given only where an element's atoms differ by 0.05 e or more.", "A Bader charge is not an oxidation state: in a salt it's usually smaller, and in an alloy it also counts how the atoms share the space.", "Our own script averages the atoms' charges, and gives any maximum of the density on a bond between two like atoms of a non-metal or metalloid to those atoms.", "The values leave out spin–orbit coupling.", "The remaining notes are on the crystal's structure and ground state.", "Ho is calculated as trivalent, with its 4f electrons held in the core, so their moment and levels are left out. Its PAW file is pslibrary's, regenerated with an added f projector that was set by agreement with VASP.", "r²SCAN+rVV10 puts Cu's and Ag's filled d levels too high, so such a compound's gap is typically 0.6 to 1.1 eV too narrow, and can close.", "With spin–orbit coupling a gap in r²SCAN+rVV10 is usually too narrow, so it needn't be nearer the real one than the gap without.", "The ground state's values with spin–orbit coupling are our DFT code's without it, plus the changes that VASP finds in r²SCAN, since our DFT code can't add it with our PAW files that hold 4f electrons in the core."], "caution": "The crystal's structure or ground state is in some doubt; see the notes after the results.", "values": {"mean_charges_e": {"Ba": 1.41, "Ho": 1.77, "Cu": 0.16, "Te": -1.11}, "charges_of_unlike_sites_e": {"Te1": -1.08, "Te2": -1.13}, "mean_basin_volumes_Å3": {"Ba": 27.9, "Ho": 16.9, "Cu": 16.2, "Te": 40.8}}, "structure": {"cell": {"a": 4.394, "b": 14.782, "c": 11.293}, "sites": [["Ba", "4c", 0, 0.2505, 0.25], ["Ho", "4a", 0, 0, 0], ["Cu", "4c", 0, 0.5332, 0.25], ["Te", "4c", 0, 0.9307, 0.25], ["Te", "8f", 0, 0.3633, 0.56]], "relaxed_in": "r²SCAN+rVV10", "starting_structure": "a calculated one from the Alexandria database"}, "ground_state": {"method": "r²SCAN+rVV10", "program": "our DFT code", "energy_above_hull_meV_per_atom": 0, "magnetic_order_without_4f_moments": "none"}, "notes_on_the_results": {"notes": ["The remaining notes are on the crystal's structure and ground state.", "The ground state's band edges weren't searched for again with spin–orbit coupling, so its gap with that may be too wide."]}, "run_times": {"this_property": ["Our DFT code, r²SCAN+rVV10 single point with Bader charges (12 atoms, 120 k-points): 42 s on 4 vCPUs (Intel Xeon)."]}}